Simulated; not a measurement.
{"film": "amorphous SnO₂", "atoms_in_a_cell": {"Sn": 52, "O": 104}, "method": "Plane-wave PAW calculations in our DFT code, on periodic amorphous cells of 52 to 72 metal atoms, which a learned potential quenched and r²SCAN relaxed. The other methods are single points there, and the nuclei are at rest. DD-PBE0 has 1/ε∞ of exact exchange, and HISS is a double range-separated hybrid. DD-RSH-CAM has Thomas and Fermi's range here, counting any filled outer d shells, which isn't fitted to ε(q) as the published method's is. In the gaps that share is 0.259 and that range 1.27 Å⁻¹, while for ε∞ DD-PBE0's share is 1.11 over r²SCAN's ε∞ of the cell. The structures are from the one k-point (¼, ¼, ¼), and the levels and masses from a 2×2×2 mesh that includes Γ. Permittivities are by perturbation theory, with the field on a shifted 2×2×2 mesh in r²SCAN, and at that one k-point in DD-PBE0, which lowered a hybrid's ε∞ by 1% in a cell of InGaZnO₄. The middle of the smooth cutoff is at 540 eV, or 510 in the hybrids and 570 in TASK, and the ageing's trials were at 330.", "film's_making": "The film is modelled by 6 cubic and periodic cells of 156 atoms, with no surface and no hydrogen of their own. They're fully oxidised (Sn at +4), so no cation dopes them, and they have no carriers. A learned potential cooled each from a melt, at 30 K/ps from 1,900 to 700 K, at no pressure. r²SCAN relaxed the cells to zero pressure, though a cube keeps a shear stress, mostly of 1 to 2 GPa, and aged them: it put a vacancy (neutral, and +2) or a proton at each O, or a hydride beside each metal atom, relaxed, undid that and relaxed again, and kept forms that were over 0.04 eV lower with no O–O or metal–metal bond. A wider search can still find lower ones. A sputtered or ALD film isn't made so, and its structure may differ.", "definitions": "The gap is from the highest filled level to the lowest empty one. The former is a localised tail state, so it isn't a Tauc gap. An edge's zero is the electrostatic potential within 0.5 Å of the O nuclei, less the free atom's, as a mean. It depends on the PAW datasets, so only changes between films in one method mean anything. Those aren't band offsets, since the zero moves with O's neighbours, as a core level does. The mass is the mean of three at the conduction band's minimum, with no carriers. The ions' part is harmonic and at fixed strain, and one soft mode can raise it greatly, so a film's is its cells' median. A metal atom is bonded to each O within 2.6 Å for Sn. The number of atoms that a state is spread over is the inverse of the sum of their shares' squares. Bragg strength is the mean of the three largest |⟨exp(ik·r)⟩|², and crystal-like atoms are counted by Steinhardt's q₆, each for the more ordered of the cations and the anions. A cell that passed 0.35 or 25% was dropped.", "known_errors": "The following tests are of the same methods in amorphous In–Ga–Zn oxides, and not in this film. In one cell of InGaZnO₄, Γ alone gave gaps within 0.05 eV (1.1%) of this mesh's in r²SCAN, TASK, HSE06, PBE0, DD-RSH-CAM and G₀W₀, and finer meshes raised r²SCAN's ε∞ by 0.4%. G₀W₀'s gap there, at Γ, was 21% wider from HSE06 than from r²SCAN. Before any ageing, eight cells of InGaZnO₄ that were three times as large had mean gaps at Γ 11 ± 4% narrower in r²SCAN and 7 ± 2% in HSE06 than eight of 168 atoms (with standard errors). So the gap isn't converged in size, probably since a larger cell holds a deeper tail state. In r²SCAN those cells were 1.3 ± 0.8% denser, and their mean bonds 0.1 to 0.2% longer. For ten cells drawn at random across the films, r²SCAN in VASP (at 600 eV, with its own PAW datasets) gave gaps at Γ 1.2 to 2.7% narrower than our DFT code's, and pressures of 0.8 to 1.1 GPa, which our DFT code's stiffnesses turn into 0.8 to 1.2% more volume. With harder datasets, at 750 eV and Γ alone, one of them had −0.6 GPa.", "lab_check": "Measured amorphous oxides with Sn, Si or Mg were compared with the nearest of our films, or with a mean of two. Films with W, Al, Hf or any other added cation weren't checked, nor were any masses, edges or permittivities. Four densities, of In–Si and In–Sn oxides, were 7.2% off in r²SCAN (root mean square), and their changes by 60% of the measured ones, which misses our bars of 5 and 50%. In–Si's three were 5 to 9% too high and In–Sn's 4% too low, but they were measured in different ways. With no bar set, ours were 16 and 21% denser than an ALD Sn–Zn oxide and SnO₂ from solution. The peaks of nine In–O, Sn–O and Zn–O bond lengths were 0.8% off (root mean square), within our bar of 2%. Against six measured gaps of oxides with Sn or Mg, HSE06's were 17 to 45% too narrow (31% on average), which misses our bar of 15%, r²SCAN's 63% and TASK's 36%, while DD-RSH-CAM's were on average 18% too wide. HISS's and DD-PBE0's were 12 and 15% off, either way (root mean squares). No method gave the changes from film to film better than guessing none, though the papers' ways of reading a gap differ by about as much as their films do. A measured gap is an extrapolated onset, which leaves out the tail states that set these.", "network_in_r²SCAN": {"percent_of_atoms_by_their_number_of_bonds": {"Sn": {"4": 0, "5": 24, "6": 71, "7": 4}, "O": {"2": 14, "3": 83, "4": 3}}, "bonds'_quartiles_Å": {"Sn–O": [2.02, 2.068, 2.124]}, "percent_of_linked_polyhedra_that_share": {"a corner": 71, "an edge": 28, "a face": 1}, "radius_of_a_cell's_widest_void_to_the_nuclei_Å": 2.5, "Bragg_strength": 0.17, "percent_of_crystal-like_atoms": 3, "mean_Bader_charges_e": {"Sn": 2.56, "O": -1.28}}, "edge_states_in_HSE06": {"highest_filled": {"atoms_that_it_is_spread_over": 4, "percent_on": {"Sn": 3, "O": 97}}, "lowest_empty": {"atoms_that_it_is_spread_over": 132, "percent_on": {"Sn": 44, "O": 56}}}, "warnings_on_these_values": ["DD-PBE0's ε∞: coarse_field_mesh (in 6 of 6 cells)", "permittivities: soft_polar_mode (in 3 of 6 cells)"], "values": {"gap, in eV": {"mean": {"r²SCAN": 1.02, "TASK": 1.8, "HSE06": 2.01, "HISS": 2.99, "DD-PBE0": 2.8, "DD-RSH-CAM": 3.57}, "standard_deviation_over_cells": {"r²SCAN": 0.08, "TASK": 0.1, "HSE06": 0.09, "HISS": 0.1, "DD-PBE0": 0.09, "DD-RSH-CAM": 0.1}}, "valence edge against a reference at the O atoms, in eV": {"mean": {"r²SCAN": -10.05, "TASK": -10.55, "HSE06": -10.82, "HISS": -11.87, "DD-PBE0": -11.3, "DD-RSH-CAM": -12.06}, "standard_deviation_over_cells": {"r²SCAN": 0.07, "TASK": 0.09, "HSE06": 0.08, "HISS": 0.1, "DD-PBE0": 0.09, "DD-RSH-CAM": 0.11}}, "conduction edge against a reference at the O atoms, in eV": {"mean": {"r²SCAN": -9.04, "TASK": -8.75, "HSE06": -8.8, "HISS": -8.88, "DD-PBE0": -8.49, "DD-RSH-CAM": -8.49}, "standard_deviation_over_cells": {"r²SCAN": 0.03, "TASK": 0.04, "HSE06": 0.03, "HISS": 0.03, "DD-PBE0": 0.03, "DD-RSH-CAM": 0.04}}, "electron's effective mass, in m₀": {"mean": {"r²SCAN": 0.231, "TASK": 0.275, "HSE06": 0.244}, "standard_deviation_over_cells": {"r²SCAN": 0.008, "TASK": 0.009, "HSE06": 0.007}}, "optical permittivity ε∞": {"mean": {"r²SCAN": 4.26, "DD-PBE0": 3.86}, "standard_deviation_over_cells": {"r²SCAN": 0.06, "DD-PBE0": 0.06}}, "ions' part of the static permittivity": {"median": {"r²SCAN": 9.5}, "standard_deviation_over_cells": {"r²SCAN": 0.7}}, "density, in g/cm³": {"mean": {"r²SCAN": 6.41}, "standard_deviation_over_cells": {"r²SCAN": 0.1}}, "mean Sn–O bond, in Å": {"mean": {"r²SCAN": 2.082}, "standard_deviation_over_cells": {"r²SCAN": 0.003}}, "mean number of bonds of Sn": {"mean": {"r²SCAN": 5.79}, "standard_deviation_over_cells": {"r²SCAN": 0.02}}, "mean number of bonds of O": {"mean": {"r²SCAN": 2.9}, "standard_deviation_over_cells": {"r²SCAN": 0.01}}}, "ageing_in_r²SCAN": {"trials": 4724, "distinct_lower_forms_found,_summed_over_their_rounds": 42, "lower_forms_taken": 10, "each_cell's_fall_in_energy_eV": [0.08, 0.0, 2.07, 1.15, 0.0, 1.46], "like_trials_afterwards_at_random_sites": 144, "falls_of_over_0.04_eV_in_those": []}, "note_on_the_runs": "A run of the ageing, or of its test, holds up to about 50 relaxations, of which only the longest gives the steps and atoms below. A figure in a warning there is one run's.", "run_times": ["anneals by molecular dynamics, and relaxations with a learned potential, and not DFT, 3 runs (156 atoms): 68 to 563 s each on one shared H100.", "r²SCAN relaxation of the atoms and the volume, in our DFT code, 16 runs (156 atoms): 52 to 99 s each on 16 vCPUs (AMD EPYC, Intel Xeon).", "rough r²SCAN relaxations that age the cell, in our DFT code, 1582 runs (155 to 157 atoms): 120 to 1,976 s each on 8 vCPUs (AMD EPYC, Intel Xeon).", "r²SCAN relaxations of the ageing's lower forms, in our DFT code, 10 runs (156 atoms): 49 to 482 s each on 16 vCPUs (AMD EPYC, Intel Xeon).", "permittivities by perturbation theory, in r²SCAN and then DD-PBE0, in our DFT code, 6 runs (156 atoms): 78 to 93 s each on one H100.", "single points in r²SCAN, TASK, HSE06, HISS, DD-PBE0, DD-RSH-CAM, with the search for lower states, in our DFT code, 6 runs (156 atoms): 155 to 187 s each on one H100.", "effective masses by perturbation theory, in r²SCAN, TASK and HSE06, in our DFT code, 6 runs (156 atoms): 20 to 43 s each on one H100.", "r²SCAN relaxations that test the cell's ageing, in our DFT code, 6 runs (155 to 157 atoms): 1,186 to 2,465 s each on 16 vCPUs (AMD EPYC)."]}